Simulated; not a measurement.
{"formula": "Cu2Al2SeS3", "space_group": "C2", "property": "point defect", "of": {"defect": "N on Se's site"}, "method": {"name": "r²SCAN supercell at one k-point, searched from several starting structures in PBEsol, corrected for its size, and set against HSE06's band edges", "program": "VASP 6.6.1, with our DFT code for the band edges and the permittivity, and pydefect 0.10.1 for the correction", "known_error": "Twenty-four acceptors' levels were 0.26 eV from measured ones on average, and mostly too deep, and localised holes were up to 0.8 eV too deep; formation energies were 0.5 eV off for Schottky and Frenkel pairs, nearly all in halides, and a like calculation of neutral oxygen vacancies was 0.8 eV off."}, "notes": ["Charges from +1 to −1 were calculated, in a supercell of 48 atoms whose images lie 10.0 Å apart. There, at one mean-value k-point, away from Γ, VASP relaxed six defect structures with PBEsol, and then, with r²SCAN, the best at each charge that the defect held. A relaxation stops, often at its first step in the second functional, once it is predicted to gain under 4 meV more in the first or 8 meV in the second, and that gain is counted. One that runs out of steps may have up to 50 meV left. The size correction (after Kumagai and Oba) uses a static permittivity of 8.1 to 8.4 by axis.", "N₂ is taken as no richer than at 1000 K and 1 bar, and all else is at 0 K.", "The remaining notes are on the crystal's structure and ground state.", "r²SCAN puts Cu's and Ag's filled d levels too high, so such a compound's gap is typically 0.6 to 1.1 eV too narrow, and can close."], "caution": "Some of these results are doubtful; see the notes after them.", "values": {"host_band_gap_eV": 2.85, "stable_charges": [0, -1], "further_charges_may_be_stable": true, "transition_levels": [{"charges": "0/-1", "above_valence_band_eV": 0.68, "below_conduction_band_eV": 2.17, "kind": "hole localised at the defect"}], "formation_energy_with_fermi_level_at_valence_band_top_eV": {"0": 2.19, "-1": 2.87}, "formation_energy_with_fermi_level_in_mid_gap_eV": 1.45, "growth_for_these_energies": {"favours_the_defect": "most", "chemical_potentials_from_elements_at_0_K_eV": {"N": -1.03, "Se": -0.35}, "in_equilibrium_with": ["the phases into which the crystal would decompose, in its place", "N₂ gas at 1000 K and 1 bar", "solid CuAlS₂ from the Materials Project", "solid AlN from the Materials Project", "solid Cu₃Se₂ from the Materials Project"]}, "unpaired_electrons": {"0": 1, "-1": 0}, "capture_of_a_carrier": {"charge_before": 0, "captures": "electron", "zero_phonon_line_eV": 2.17, "relaxation_energy_eV": 0.17, "mean_phonon_energy_meV": 54, "huang_rhys_factor": 3.2, "classical_barrier_to_nonradiative_capture_eV": 5.79, "emission_peak_if_radiative_eV": 2.0, "emission_width_at_300_K_eV": 0.26}}, "structure": {"cell": {"a": 11.871, "b": 5.365, "c": 5.369, "beta": 116.57}, "sites": [["Cu", "4c", 0.1321, 0, 0.8676], ["Al", "4c", 0.1274, 0.5205, 0.3839], ["Se", "2a", 0, 0.2625, 0], ["S", "2b", 0, 0.7578, 0.5], ["S", "4c", 0.2501, 0.2652, 0.7413]], "relaxed_in": "r²SCAN", "starting_structure": "a calculated one from the Open Quantum Materials Database"}, "ground_state": {"method": "r²SCAN", "program": "our DFT code", "energy_above_hull_meV_per_atom": 5, "magnetic_order": "none"}, "notes_on_the_results": {"notes": ["Aligned by the mean electrostatic potential, HSE06's valence-band top lies 0.79 eV below r²SCAN's, and its conduction-band bottom 0.03 eV above r²SCAN's, whose gap is 2.03 eV with the supercell's settings. Unless it is said below, a deep level stays put while those edges move, so its depth changes by that edge's shift.", "At the level (0/−1) the hole is localised on and around one Cu (one with 1 N and 3 S neighbours). Its energy is taken from the orbital that it empties, in the distorted cell with that orbital filled, since r²SCAN would spread it out, and moves with the valence-band top from r²SCAN to HSE06. It isn't known whether the defect can turn positive, since no starting structure put a second hole into the first one's distortion.", "At a charge of −1, it has 2 Al at 1.82 Å and 2 Cu at 2.00 Å, where Se had 2 Al at 2.38 Å and 2 Cu at 2.44 Å, and lies 0.3 Å off the site. At a charge of 0 the defect has the localised hole. 38% of its orbital is on one Cu, with 37% on another Cu and 8% on one N nearby. The first Cu's bond to N, of 2.00 Å, shortens by 0.03 Å, and its 3 bonds to S, of 2.44 to 2.49 Å, lengthen by between 0.00 and 0.06 Å.", "These energies put the crystal 5 meV per atom above its competing phases of other formulas, which is within the functional's error, so it is taken as level with them, which narrows the chemical potentials' range or fixes them.", "At a charge of 0 the defect can capture an electron from the conduction-band bottom, which frees 2.17 eV. The atoms then move, by 1.4 amu^½ Å in mass-weighted distance, and give 0.17 eV to phonons, so the emission peaks at 2.00 eV. Of that relaxation, 0.08 eV is the correction for the cell's size, mostly for the ions' polarisation beyond it. The motion and its forces are only those within the cell. By the forces that set off that motion, the phonons' mean energy is 54 meV, and so the Huang–Rhys factor is 3.2. That makes the band 0.23 eV wide at half its height in the cold, and 0.26 eV at 300 K. The two states' parabolas cross 5.8 eV up, which is the classical barrier to capture without light. Any error in HSE06's gap passes into these energies. Stiff modes rule the phonons' mean energy, so the Huang–Rhys factor is a lower bound. In our tests in GaN, this method's emission peaks were 0.15 to 0.9 eV too low.", "Only the nearest neighbours are listed, so longer bonds may be left out. HSE06 often makes so wide a gap too narrow, by a few tenths of an eV or, in the widest, by over 2 eV, so levels may lie further from one edge or both than is given, and one just inside the true gap may be missed. The edges' error also passes into the formation energies of charged states, and of those with a shallow or localised carrier."]}, "run_times": {"this_property": ["Our DFT code, r²SCAN single point (8 atoms, 60 k-points): 7 s on 4 vCPUs (AMD EPYC).", "Our DFT code, HSE06 single point with band energies (8 atoms, 60 k-points, bands at 2 k-points): 55 s on 16 vCPUs (AMD EPYC).", "Our DFT code, r²SCAN single point with band energies (8 atoms, 128 k-points, bands at 4 k-points): 12 s on 4 vCPUs (AMD EPYC).", "Our DFT code, r²SCAN DFPT Γ-point phonons, permittivity and Born charges with their ground state (8 atoms, 96 k-points, further k-points of its own for the field's response): 36 s on 16 vCPUs (AMD EPYC).", "pydefect, finite-size charge corrections, 10 runs: 2 to 3 s each on 4 vCPUs, summing to 22 s.", "Its runs, timed or not, include those on the perfect crystal, and any on an element, but not those behind its hull of competing phases."]}}